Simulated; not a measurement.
{"material": "amorphous Al₀.₆Hf₀.₄O₁.₇ on GaN", "family": "amorphous insulators on GaN and silicon carbide", "design": {"channel": "GaN", "host": "Al", "guest": "Hf", "share": 0.4, "nitrogen": 0}, "what": "one cell of amorphous Al₀.₆Hf₀.₄O₁.₇", "formula": "Al24Hf16O68", "method": "Quenched from the melt with the learned potential PET-MAD, which also gave the vibrations, and relaxed with its cell in r²SCAN (our DFT code). The gap with vibrations is from one snapshot, so its difference from the gap at rest is noisy. A gap is at Γ. It passes over one filled level for every 20 anions, and up to as many empty ones that are spread over fewer than ten atoms. The optical permittivity is from r²SCAN in VASP.", "check_against_measurements": {"summary": "Barriers for holes were compared with 18 photoemission values from three groups, mostly of simple oxides on GaN. A change of insulator within one group's values was 0.63 eV off, against 1.03 eV for predicting no change, but among the metal oxides alone it was hardly better than predicting no change. Barriers for electrons failed the same check (1.6 eV off, no better than no change), and oxynitrides, the interface's own dipole and the other properties are unchecked.", "properties": {"barrier for holes": {"bar": "missed, with an error in a change of 0.63 eV, where 0.5 was allowed and predicting no change gives 1.03", "least_change_taken_as_resolved": "0.65 eV"}}, "failed": {"barrier for electrons": "an error in a change of 1.63 eV, against a bar of 0.50 and 1.60 for predicting no change"}}, "known_limit": "Against 12 measured cases on GaN and SiC, ten of this method's conduction edges were within about 0.8 eV, as often high as low. MgO's was about 3 eV too low, and that of an oxide of Al and Ti 1.5 eV too high. So a change in the barrier for electrons between insulators was no better than predicting none.", "caveats": ["By our own rule, a cell is partly crystallised if its cations' strongest Bragg peak is over half a perfect crystal's. Glassy ones have 0.15 to 0.4 of it, and some lie between.", "The hybrid's gaps of these glasses can miss those of real films by about 2 eV either way. Silica's is 9.9 eV against a measured 8.9 (Afanas'ev and Stesmans, 2000), and MgO's barriers on GaN are 2.3 eV for holes and 0.1 for electrons, against a measured 1.2 and 2.8 (Supardan and colleagues, 2019)."], "quench_ps": 14.1, "partly_crystallised": false, "density_g_cm3": 5.758, "optical_permittivity_zz": 3.24, "gap_ev": {"r2scan": 4.728, "hse06": 5.533, "dielectric_dependent_pbe0": 6.875, "dielectric_dependent_pbe0_with_vibrations": 6.473}, "cations": {"Al": {"anions_around": 4.292, "median_bond_angstrom": 1.798}, "Hf": {"anions_around": 6.562, "median_bond_angstrom": 2.111}}, "largest_force_left_ev_angstrom": 0.042, "structure_from_learned_potential": {"lattice_angstrom": [[10.991, 0.0, 0.0], [0.0, 10.991, 0.0], [0.0, 0.0, 10.991]], "sites_fractional": [["O", 0.6467, 0.678, 0.2312], ["O", 0.2808, 0.7656, 0.7699], ["O", 0.7414, 0.2036, 0.5826], ["O", 0.6097, 0.9653, 0.6046], ["O", 0.2254, 0.2008, 0.9152], ["O", 0.2863, 0.6353, 0.3197], ["Hf", 0.4144, 0.8087, 0.9365], ["Hf", 0.9769, 0.4885, 0.8195], ["Al", 0.6464, 0.859, 0.72], ["O", 0.8391, 0.8115, 0.2365], ["Al", 0.4878, 0.0375, 0.7014], ["O", 0.5343, 0.2797, 0.0218], ["O", 0.0709, 0.3213, 0.7467], ["Hf", 0.1504, 0.4051, 0.5913], ["Hf", 0.1299, 0.0471, 0.9703], ["O", 0.9507, 0.4265, 0.9897], ["Al", 0.2339, 0.3389, 0.8289], ["Hf", 0.3459, 0.2551, 0.0651], ["O", 0.0235, 0.6583, 0.9334], ["O", 0.6261, 0.4492, 0.8388], ["Al", 0.1414, 0.0425, 0.289], ["Al", 0.2551, 0.7222, 0.185], ["Al", 0.4631, 0.303, 0.3179], ["O", 0.9552, 0.352, 0.2156], ["O", 0.9597, 0.949, 0.9628], ["O", 0.2988, 0.6788, 0.0367], ["Al", 0.1642, 0.5854, 0.4089], ["O", 0.0933, 0.7296, 0.1779], ["O", 0.8492, 0.3678, 0.7186], ["O", 0.0354, 0.9246, 0.3394], ["Al", 0.5639, 0.1283, 0.9681], ["O", 0.3218, 0.0251, 0.6784], ["O", 0.0223, 0.1468, 0.3313], ["O", 0.7669, 0.7644, 0.4791], ["Hf", 0.9434, 0.2248, 0.6359], ["O", 0.4806, 0.8694, 0.0894], ["Al", 0.2503, 0.536, 0.976], ["O", 0.7931, 0.8986, 0.7705], ["O", 0.5635, 0.1463, 0.8029], ["Al", 0.379, 0.7607, 0.3947], ["O", 0.2606, 0.9306, 0.9196], ["O", 0.9777, 0.8121, 0.6716], ["O", 0.8631, 0.6267, 0.7657], ["Hf", 0.68, 0.8424, 0.338], ["Al", 0.0548, 0.3333, 0.0859], ["Al", 0.6412, 0.6552, 0.519], ["Al", 0.9393, 0.9683, 0.7037], ["O", 0.0281, 0.5334, 0.628], ["O", 0.2641, 0.0589, 0.3898], ["O", 0.3584, 0.3166, 0.4452], ["Hf", 0.2949, 0.1511, 0.5357], ["O", 0.7763, 0.0079, 0.3861], ["Al", 0.2296, 0.9189, 0.7601], ["Hf", 0.438, 0.4357, 0.5641], ["O", 0.1207, 0.2284, 0.5424], ["O", 0.4197, 0.0844, 0.0249], ["O", 0.1897, 0.2757, 0.1524], ["O", 0.6052, 0.2623, 0.388], ["O", 0.3254, 0.8445, 0.2667], ["O", 0.4781, 0.4317, 0.2292], ["O", 0.3368, 0.4032, 0.9488], ["O", 0.7687, 0.5491, 0.5459], ["Al", 0.0325, 0.6072, 0.0824], ["Al", 0.5659, 0.5908, 0.7861], ["O", 0.9473, 0.0485, 0.5634], ["O", 0.6912, 0.0529, 0.0248], ["O", 0.7498, 0.2705, 0.931], ["O", 0.5376, 0.7544, 0.4282], ["O", 0.7708, 0.7406, 0.9871], ["Hf", 0.8468, 0.1037, 0.9571], ["O", 0.1157, 0.4312, 0.4044], ["Al", 0.6075, 0.5186, 0.251], ["Hf", 0.4091, 0.9973, 0.1945], ["O", 0.3097, 0.7836, 0.5304], ["O", 0.7456, 0.4504, 0.3128], ["Hf", 0.6888, 0.2836, 0.7538], ["O", 0.5146, 0.6671, 0.9094], ["O", 0.592, 0.3733, 0.6244], ["O", 0.4352, 0.5734, 0.6875], ["O", 0.6969, 0.4783, 0.0999], ["Hf", 0.6279, 0.0954, 0.4686], ["O", 0.9068, 0.3195, 0.4727], ["O", 0.4121, 0.184, 0.2301], ["Al", 0.7744, 0.6989, 0.1355], ["O", 0.1714, 0.497, 0.8348], ["Hf", 0.911, 0.6685, 0.5829], ["O", 0.476, 0.1411, 0.5659], ["O", 0.897, 0.5962, 0.1665], ["O", 0.9976, 0.1817, 0.0269], ["O", 0.5582, 0.5221, 0.448], ["O", 0.0898, 0.9986, 0.7715], ["Al", 0.0198, 0.3079, 0.3557], ["Al", 0.9895, 0.7784, 0.2928], ["Hf", 0.7284, 0.3824, 0.4824], ["Al", 0.9325, 0.031, 0.4064], ["O", 0.6291, 0.7022, 0.6788], ["Al", 0.6443, 0.3853, 0.9855], ["O", 0.2028, 0.0195, 0.1435], ["O", 0.0272, 0.677, 0.4177], ["O", 0.5147, 0.9064, 0.8053], ["O", 0.3065, 0.3348, 0.6789], ["O", 0.1447, 0.4967, 0.0923], ["Hf", 0.8973, 0.778, 0.8751], ["Al", 0.3163, 0.6785, 0.6449], ["O", 0.5504, 0.9842, 0.3265], ["Al", 0.8362, 0.4485, 0.1785], ["O", 0.8755, 0.1188, 0.7752], ["O", 0.2594, 0.5517, 0.5468]]}, "structure_after_r2scan": {"lattice_angstrom": [[10.865, -0.023, -0.378], [-0.023, 11.043, -0.106], [-0.378, -0.106, 11.051]], "sites_fractional": [["O", 0.6388, 0.6664, 0.2159], ["O", 0.2805, 0.7733, 0.764], ["O", 0.7427, 0.2019, 0.584], ["O", 0.6103, 0.9662, 0.607], ["O", 0.2273, 0.2086, 0.9184], ["O", 0.2788, 0.6347, 0.3241], ["Hf", 0.4286, 0.8139, 0.9424], ["Hf", 0.9813, 0.4924, 0.8147], ["Al", 0.6451, 0.8616, 0.723], ["O", 0.8301, 0.803, 0.2345], ["Al", 0.4879, 0.0381, 0.6967], ["O", 0.5408, 0.2779, 0.0175], ["O", 0.0757, 0.3231, 0.7433], ["Hf", 0.1481, 0.4132, 0.5943], ["Hf", 0.1377, 0.0502, 0.9673], ["O", 0.9871, 0.4333, 0.9961], ["Al", 0.238, 0.3434, 0.8325], ["Hf", 0.3538, 0.2686, 0.0737], ["O", 0.0278, 0.6515, 0.935], ["O", 0.6367, 0.4509, 0.8404], ["Al", 0.1328, 0.0338, 0.2885], ["Al", 0.2439, 0.6985, 0.1733], ["Al", 0.4541, 0.3033, 0.3273], ["O", 0.9496, 0.3417, 0.2193], ["O", 0.9721, 0.9431, 0.9576], ["O", 0.3169, 0.6938, 0.0278], ["Al", 0.1597, 0.5852, 0.4078], ["O", 0.0809, 0.7321, 0.1732], ["O", 0.8504, 0.369, 0.7152], ["O", 0.0305, 0.9194, 0.3411], ["Al", 0.5576, 0.1256, 0.9668], ["O", 0.3191, 0.0325, 0.679], ["O", 0.0129, 0.1388, 0.3275], ["O", 0.7634, 0.762, 0.472], ["Hf", 0.9437, 0.2242, 0.6333], ["O", 0.4997, 0.8807, 0.0971], ["Al", 0.2609, 0.5492, 0.9733], ["O", 0.7924, 0.9094, 0.7855], ["O", 0.5634, 0.1474, 0.8027], ["Al", 0.3742, 0.7614, 0.3869], ["O", 0.2703, 0.9355, 0.9218], ["O", 0.9689, 0.8162, 0.6769], ["O", 0.8644, 0.6285, 0.7604], ["Hf", 0.6705, 0.8371, 0.3255], ["Al", 0.0403, 0.3107, 0.0899], ["Al", 0.6367, 0.6569, 0.5148], ["Al", 0.9382, 0.9719, 0.7057], ["O", 0.0236, 0.5354, 0.6311], ["O", 0.2566, 0.0572, 0.3951], ["O", 0.3531, 0.3197, 0.4487], ["Hf", 0.2911, 0.1559, 0.5372], ["O", 0.7693, 0.0016, 0.3841], ["Al", 0.2342, 0.9262, 0.7615], ["Hf", 0.4355, 0.4405, 0.5728], ["O", 0.1128, 0.2383, 0.5291], ["O", 0.4172, 0.092, 0.0314], ["O", 0.1908, 0.2922, 0.1451], ["O", 0.5997, 0.2596, 0.394], ["O", 0.3233, 0.8346, 0.2507], ["O", 0.4679, 0.418, 0.221], ["O", 0.3434, 0.4129, 0.9552], ["O", 0.7652, 0.5517, 0.546], ["Al", 0.0308, 0.5889, 0.0807], ["Al", 0.5796, 0.5963, 0.7902], ["O", 0.948, 0.0469, 0.563], ["O", 0.6906, 0.05, 0.018], ["O", 0.7612, 0.2667, 0.9308], ["O", 0.5365, 0.7486, 0.4131], ["O", 0.7836, 0.7322, 0.9857], ["Hf", 0.842, 0.0843, 0.9452], ["O", 0.1061, 0.4338, 0.4068], ["Al", 0.5994, 0.5095, 0.2311], ["Hf", 0.4006, 0.9959, 0.1927], ["O", 0.3282, 0.7877, 0.5287], ["O", 0.7318, 0.4505, 0.3205], ["Hf", 0.6948, 0.2777, 0.7536], ["O", 0.5364, 0.6796, 0.9106], ["O", 0.5911, 0.3683, 0.6275], ["O", 0.4381, 0.5776, 0.697], ["O", 0.6981, 0.4683, 0.1026], ["Hf", 0.6241, 0.0899, 0.469], ["O", 0.898, 0.3163, 0.4709], ["O", 0.4051, 0.1817, 0.2375], ["Al", 0.7702, 0.687, 0.1303], ["O", 0.177, 0.5023, 0.832], ["Hf", 0.9085, 0.6722, 0.5786], ["O", 0.4741, 0.1383, 0.5625], ["O", 0.8978, 0.5852, 0.17], ["O", 0.9925, 0.1691, 0.0251], ["O", 0.5444, 0.5205, 0.4592], ["O", 0.0932, 0.0065, 0.7719], ["Al", 0.0179, 0.2975, 0.368], ["Al", 0.986, 0.7731, 0.2886], ["Hf", 0.7216, 0.382, 0.4909], ["Al", 0.9283, 0.0249, 0.4052], ["O", 0.6311, 0.706, 0.6765], ["Al", 0.6532, 0.377, 0.9802], ["O", 0.197, 0.0225, 0.147], ["O", 0.0232, 0.6771, 0.4185], ["O", 0.5154, 0.9107, 0.8026], ["O", 0.3066, 0.3379, 0.6829], ["O", 0.1841, 0.5442, 0.1096], ["Hf", 0.9044, 0.7749, 0.8771], ["Al", 0.3242, 0.6873, 0.6436], ["O", 0.5395, 0.9805, 0.3319], ["Al", 0.832, 0.4461, 0.2038], ["O", 0.8756, 0.1227, 0.7703], ["O", 0.2546, 0.5589, 0.5511]]}, "run_times": ["r²SCAN and HSE06 on the channel's crystal in our DFT code (4 atoms): 11 s on 16 vCPUs (Intel Xeon).", "melt, quench and vibrations of the glass with PET-MAD, 6 runs (108 atoms): 1,012 to 2,528 s each on 4 vCPUs (AMD EPYC, Intel Xeon).", "r²SCAN relaxation of the glass in our DFT code, 6 runs (108 atoms): 90 to 277 s each on 16 vCPUs (AMD EPYC, Intel Xeon).", "levels of the glass in our DFT code, once with HSE06 and twice with dielectric-dependent PBE0, 6 runs (108 atoms): 257 to 540 s each on 16 vCPUs (AMD EPYC, Intel Xeon).", "melt and quench of the insulator on the channel with PET-MAD, 10 runs (293 atoms): 744 to 1,775 s each on 16 vCPUs (AMD EPYC, Intel Xeon).", "r²SCAN relaxation of the stack in our DFT code, 10 runs (383 atoms): 344 to 1,208 s each on 16 vCPUs (AMD EPYC, Intel Xeon)."]}